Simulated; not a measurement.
{"material": "CsHg", "space_group": "P-1 (2)", "method": "Plane-wave PAW DFT in our DFT code, on a perfect, fully ordered crystal, which may really be disordered, or stable only at another pressure or temperature. The main method, r²SCAN, relaxed it at 0 K within its space group, and searched its primitive cell for a lower electronic or magnetic state. Its Fermi surface is in r²SCAN, PBEsol, LAK (the meta-GGA of Lebeda, Aschebrock and Kümmel), HSE06 and r²SCAN with spin–orbit coupling, all from that structure and any moments, with no further search. Spin–orbit coupling is left out unless it's named. The interpolated bands were cut into sheets at a row of energies, for a thermal mean at 295 K, and Chambers's formula was summed over the electrons' semiclassical orbits on them, without magnetic breakdown. Except in any section on phonons, the scattering isn't calculated. Every state is assumed to have either the same mean free path λ or the same relaxation time, whose size then cancels from the weak-field Hall coefficient.", "definitions": "The Hall tensor R is that of E = (R B) × J, and is negative for electrons. Its mean is a third of its trace. The Hall density is 1/|eR|, from that mean, and counts the carriers only for a single round pocket. ρλ is the resistivity times an equal path, and its mean is that of the mean conductivity. The Hall mobility is the size of the mean R over the mean resistivity, so in an anisotropic metal it mixes directions. It's left out where the anisotropy is extreme, or puts it above the mobility for every choice of axes. The ballistic conductance is per area of the named plane. x lies along a, y in the plane of a and b, and z at right angles to both.", "tests": "Our tests, as shares of a Hall tensor's largest component (or of 0.5e-10 m³/C, if that is more), for assumed scattering: in the main method, finer meshes and sheets moved about 4,000 metals' tensors at 0 K by a median 0.3%, about one in 100 by over 10%, and the worst by 56%. Our own sum over the triangles stands in for the orbits where the usual sheets failed, where ρλ differs over tenfold between directions, or where the tensors at 0 and 295 K lie very far apart. In PBEsol, VASP with BoltzTraP2 repeated 131 cells of up to 8 atoms within a median 2.5% for equal paths and 5% for equal times, though a tenth were over about 20% off, and the worst 73%. The finer settings moved the mean transverse magnetoresistance at 100 T nm by a median 0.3% of itself and up to 20%, where it's over 0.001%. HSE06's k-mesh is twice as coarse as the others', and neither it nor the phonons' meshes were tested.", "lab_check": "Our Hall coefficients missed their lab check, which was fixed beforehand for equal paths. In 15 nonmagnetic compounds at room temperature, two of them silicides and none an aluminide, the main method's differed from the measured ones by a median 59%, with one sign wrong, and 5 of 14 elements' signs were wrong too. For equal times the compounds' differed by 57%, with no sign wrong. With the phonons' own scattering they differed by 39%, with no sign wrong, in the 14 that gave a value. Most of the measurements are of films or were read off figures, and three doubtful ones were left out. Other studies of three of our worst misses, which we looked for only afterwards, differ from those used by up to tenfold and lie nearer to ours, so these figures may overstate our errors up to twofold.", "series": ["The Cs–Hg system: Hall coefficients"], "doubts": ["Some of these results are doubtful; see the notes after them."], "with_the_phonons'_scattering": "Its phonons weren't calculated, so its stability is unchecked too.", "Hall_coefficient_at_295_K_for_assumed_scattering_1e-10_m3_C": {"r²SCAN": {"equal_mean_free_paths": {"xx": 2.75, "xy": -0.587, "xz": 3.48, "yx": -0.205, "yy": 4.74, "yz": -6.01, "zx": 3.79, "zy": -4.44, "zz": -1.44, "mean": 2.02}, "equal_relaxation_times": {"xx": -2.05, "xy": -0.665, "xz": 2.6, "yx": -0.499, "yy": -0.581, "yz": -6.01, "zx": 2.81, "zy": -5.39, "zz": -3.89, "mean": -2.17}}, "PBEsol": {"equal_mean_free_paths": {"xx": 2.94, "xy": 0.658, "xz": 3.91, "yx": 1.51, "yy": 5.17, "yz": -5.26, "zx": 4.26, "zy": -3.47, "zz": -2.73, "mean": 1.79}, "equal_relaxation_times": {"xx": -1.59, "xy": 1.15, "xz": 3.2, "yx": 2.03, "yy": 1.8, "yz": -5.95, "zx": 3.66, "zy": -4.57, "zz": -4.71, "mean": -1.5}}, "LAK": {"equal_mean_free_paths": {"xx": 3.02, "xy": 0.716, "xz": 3.69, "yx": 1.42, "yy": 3.63, "yz": -4.69, "zx": 3.99, "zy": -3.29, "zz": -2.17, "mean": 1.5}, "equal_relaxation_times": {"xx": -1.14, "xy": 1.39, "xz": 2.58, "yx": 2.12, "yy": 1.58, "yz": -5.11, "zx": 2.92, "zy": -4.0, "zz": -3.24, "mean": -0.934}}, "HSE06": {"equal_mean_free_paths": {"xx": 3.71, "xy": 0.417, "xz": 2.73, "yx": 1.16, "yy": 6.31, "yz": -4.78, "zx": 3.19, "zy": -3.28, "zz": -0.447, "mean": 3.19}, "equal_relaxation_times": {"xx": -2.43, "xy": 0.561, "xz": 2.57, "yx": 1.11, "yy": -1.01, "yz": -5.97, "zx": 2.95, "zy": -5.14, "zz": -5.96, "mean": -3.13}}, "r²SCAN with spin–orbit coupling": {"equal_mean_free_paths": {"xx": 11.5, "xy": 0.518, "xz": 0.332, "yx": 1.09, "yy": 3.62, "yz": -8.91, "zx": 0.889, "zy": -8.88, "zz": -0.389, "mean": 4.92}, "equal_relaxation_times": {"xx": -2.36, "xy": 0.139, "xz": -0.226, "yx": 0.065, "yy": -10.9, "yz": -10.3, "zx": -0.297, "zy": -10.8, "zz": -14.6, "mean": -9.31}}}, "its_mean_for_equal_paths": {"sign": "All 5 methods with a value have it positive, though they share that assumption.", "range_across_methods_1e-10_m3_C": 3.42, "as_percent_of_their_mean_size": 130.0, "equal_times_give_the_opposite_sign_in": ["r²SCAN", "PBEsol", "LAK", "HSE06", "r²SCAN with spin–orbit coupling"]}, "by_band_in_r²SCAN_for_equal_paths": {"about": "The bands near the Fermi level, upwards in energy, but for those with next to no part. Two that a screw axis sticks together on a face of the zone count as one.", "bands": [{"percent_of_the_conductivity": 0.2, "part_of_the_mean_Hall_coefficient_1e-10_m3_C": 0.336}, {"percent_of_the_conductivity": 60.3, "part_of_the_mean_Hall_coefficient_1e-10_m3_C": 14.9}, {"percent_of_the_conductivity": 39.4, "part_of_the_mean_Hall_coefficient_1e-10_m3_C": -13.2}, {"percent_of_the_conductivity": 0.0, "part_of_the_mean_Hall_coefficient_1e-10_m3_C": -0.043}]}, "magnetoresistance": {"about": "The rise of the resistivity in a field, in % and to no finer than 0.001, for equal paths. It depends only on the field times the path. A mean is over fields and currents along x, y and z. These values have no lab check.", "transverse_mean": {"r²SCAN": {"100 T nm": 2.7, "1000 T nm": 59.0}, "PBEsol": {"100 T nm": 2.8, "1000 T nm": 61.0}, "LAK": {"100 T nm": 2.7, "1000 T nm": 60.0}, "HSE06": {"100 T nm": 3.0, "1000 T nm": 62.0}, "r²SCAN with spin–orbit coupling": {"100 T nm": 1.9, "1000 T nm": 58.0}}, "longitudinal_mean": {"r²SCAN": {"100 T nm": 1.6, "1000 T nm": 29.0}, "PBEsol": {"100 T nm": 1.6, "1000 T nm": 28.0}, "LAK": {"100 T nm": 1.5, "1000 T nm": 27.0}, "HSE06": {"100 T nm": 1.7, "1000 T nm": 29.0}, "r²SCAN with spin–orbit coupling": {"100 T nm": 0.95, "1000 T nm": 23.0}}, "in_r²SCAN_at_100_T_nm": {"field along x": {"current along x": 1.7, "current along y": 2.9, "current along z": 3.0}, "field along y": {"current along x": 2.7, "current along y": 1.6, "current along z": 2.6}, "field along z": {"current along x": 2.6, "current along y": 2.3, "current along z": 1.6}}}, "Fermi_surface": {"r²SCAN": {"rho_lambda_1e-16_ohm_m2": {"xx": 54.1, "xy": 0.971, "xz": 1.08, "yx": 0.971, "yy": 42.0, "yz": -6.87, "zx": 1.08, "zy": -6.87, "zz": 46.4, "mean": 46.2}, "mean_speed_1e5_m_s": 3.24, "ballistic_conductance_1e15_S_m2": {"(001)": 0.164, "(100)": 0.148, "(010)": 0.189, "(110)": 0.171, "(101)": 0.156, "(011)": 0.179, "(111)": 0.173}}, "PBEsol": {"rho_lambda_1e-16_ohm_m2": {"xx": 53.4, "xy": 2.21, "xz": 0.00989, "yx": 2.21, "yy": 40.8, "yz": -5.05, "zx": 0.00989, "zy": -5.05, "zz": 48.0, "mean": 46.3}, "mean_speed_1e5_m_s": 3.42, "ballistic_conductance_1e15_S_m2": {"(001)": 0.16, "(100)": 0.149, "(010)": 0.186, "(110)": 0.168, "(101)": 0.154, "(011)": 0.173, "(111)": 0.168}}, "LAK": {"rho_lambda_1e-16_ohm_m2": {"xx": 50.4, "xy": 1.45, "xz": -0.655, "yx": 1.45, "yy": 39.4, "yz": -4.19, "zx": -0.655, "zy": -4.19, "zz": 47.1, "mean": 44.8}, "mean_speed_1e5_m_s": 3.3, "ballistic_conductance_1e15_S_m2": {"(001)": 0.163, "(100)": 0.157, "(010)": 0.191, "(110)": 0.175, "(101)": 0.16, "(011)": 0.176, "(111)": 0.174}}, "HSE06": {"rho_lambda_1e-16_ohm_m2": {"xx": 59.1, "xy": 2.73, "xz": 1.54, "yx": 2.73, "yy": 44.9, "yz": -7.88, "zx": 1.54, "zy": -7.88, "zz": 47.2, "mean": 48.5}, "mean_speed_1e5_m_s": 3.88, "ballistic_conductance_1e15_S_m2": {"(001)": 0.16, "(100)": 0.137, "(010)": 0.18, "(110)": 0.16, "(101)": 0.149, "(011)": 0.174, "(111)": 0.165}}, "r²SCAN with spin–orbit coupling": {"rho_lambda_1e-16_ohm_m2": {"xx": 66.4, "xy": -4.77, "xz": 2.35, "yx": -4.77, "yy": 53.0, "yz": -7.18, "zx": 2.35, "zy": -7.18, "zz": 50.2, "mean": 54.7}, "mean_speed_1e5_m_s": 2.73, "ballistic_conductance_1e15_S_m2": {"(001)": 0.147, "(100)": 0.124, "(010)": 0.155, "(110)": 0.148, "(101)": 0.136, "(011)": 0.152, "(111)": 0.149}}}, "at_0_K": {"Hall_coefficient_1e-10_m3_C": {"r²SCAN": {"equal_mean_free_paths": {"xx": 8.23, "xy": -1.23, "xz": 5.56, "yx": -0.702, "yy": 7.54, "yz": -6.41, "zx": 5.72, "zy": -4.3, "zz": 0.898, "mean": 5.56}, "equal_relaxation_times": {"xx": 1.27, "xy": -0.916, "xz": 3.88, "yx": -0.49, "yy": 0.64, "yz": -5.58, "zx": 4.15, "zy": -4.79, "zz": -2.59, "mean": -0.225}}, "PBEsol": {"equal_mean_free_paths": {"xx": 8.95, "xy": -0.067, "xz": 6.0, "yx": 0.61, "yy": 6.77, "yz": -6.19, "zx": 6.16, "zy": -3.78, "zz": -2.51, "mean": 4.4}, "equal_relaxation_times": {"xx": 1.36, "xy": 1.06, "xz": 4.73, "yx": 2.07, "yy": 2.03, "yz": -5.11, "zx": 5.24, "zy": -3.52, "zz": -4.83, "mean": -0.481}}, "LAK": {"equal_mean_free_paths": {"xx": 8.5, "xy": 0.844, "xz": 5.83, "yx": 1.79, "yy": 6.34, "yz": -6.07, "zx": 6.13, "zy": -3.88, "zz": -1.89, "mean": 4.31}, "equal_relaxation_times": {"xx": 1.44, "xy": 1.67, "xz": 3.93, "yx": 2.61, "yy": 1.7, "yz": -4.65, "zx": 4.35, "zy": -3.33, "zz": -3.73, "mean": -0.194}}, "HSE06": {"equal_mean_free_paths": {"xx": 8.8, "xy": -1.08, "xz": 4.46, "yx": -0.727, "yy": 7.76, "yz": -4.93, "zx": 4.72, "zy": -3.4, "zz": 3.03, "mean": 6.53}, "equal_relaxation_times": {"xx": 0.809, "xy": 0.263, "xz": 3.57, "yx": 0.89, "yy": 0.013, "yz": -5.25, "zx": 4.09, "zy": -4.47, "zz": -3.49, "mean": -0.888}}, "r²SCAN with spin–orbit coupling": {"equal_mean_free_paths": {"xx": 11.5, "xy": 0.627, "xz": 1.1, "yx": 1.52, "yy": 6.94, "yz": -6.26, "zx": 2.29, "zy": -6.22, "zz": 3.25, "mean": 7.25}, "equal_relaxation_times": {"xx": 0.521, "xy": 0.058, "xz": -0.673, "yx": 0.359, "yy": -10.9, "yz": -11.2, "zx": -0.665, "zy": -12.0, "zz": -14.6, "mean": -8.32}}}, "largest_change_of_a_component_with_finer_meshes_and_sheets_in_r²SCAN": {"equal_mean_free_paths": {"1e-10_m3_C": 0.043, "percent_of_the_largest_component": 0.5}, "equal_relaxation_times": {"1e-10_m3_C": 0.043, "percent_of_the_largest_component": 0.8}}}, "copper_calculated_likewise": {"Hall_coefficient_at_295_K_1e-10_m3_C": {"with_the_phonons'_scattering": {"r²SCAN": -0.399, "PBEsol": -0.389, "RPBE": -0.477}, "equal_mean_free_paths": {"r²SCAN": -0.357, "PBEsol": -0.358, "LAK": -0.35, "HSE06": -0.375}, "equal_relaxation_times": {"r²SCAN": -0.452, "PBEsol": -0.453, "LAK": -0.444, "HSE06": -0.472}}, "transverse_magnetoresistance_at_100_T_nm_percent": {"r²SCAN": 0.027, "PBEsol": 0.027, "LAK": 0.027, "HSE06": 0.028}}, "structure_in_r²SCAN": {"conventional_cell": {"lengths_A": [7.29, 7.5937, 7.6807], "angles_deg": [107.79, 103.91, 92.05]}, "primitive_vectors_A": [[7.29, 0.0, 0.0], [-0.2715, 7.5889, 0.0], [-1.8463, -2.4143, 7.0538]], "fractional_sites": [["Cs", 0.1898, 0.286, 0.1379], ["Cs", 0.8102, 0.714, 0.8621], ["Cs", 0.2569, 0.8395, 0.5529], ["Cs", 0.7431, 0.1605, 0.4471], ["Hg", 0.3131, 0.3949, 0.7142], ["Hg", 0.6869, 0.6051, 0.2858], ["Hg", 0.3632, 0.7435, 0.0536], ["Hg", 0.6368, 0.2565, 0.9464]]}, "notes_on_the_results": {"doubts": ["In HSE06 the program warned of a possible lower state, with a gap or unpaired spins, though true metals can get that warning too. None was searched for.", "The mean Hall coefficient's sign depends on the scattering: r²SCAN's for equal paths is the opposite of that for equal times, and so may be wrong.", "In r²SCAN its bands' parts of the mean Hall coefficient for equal paths nearly cancel, so unequal scattering could change even its sign."]}, "run_times": ["r²SCAN relaxation of the crystal, with a search for lower electronic states, in our DFT code (8 atoms): 426 s on 32 vCPUs (AMD EPYC).", "r²SCAN Fermi sheets at 295 K, with their orbits in a magnetic field, in our DFT code (8 atoms): 273 s on 16 vCPUs (AMD EPYC).", "r²SCAN Fermi sheets at 0 K, with their orbits in a magnetic field, in our DFT code, 2 runs (8 atoms): 88 to 117 s each on 16 vCPUs (AMD EPYC, Intel Xeon).", "PBEsol Fermi sheets at 295 K, with their orbits in a magnetic field, in our DFT code (8 atoms): 269 s on 16 vCPUs (Intel Xeon).", "PBEsol Fermi sheets at 0 K, with their orbits in a magnetic field, in our DFT code (8 atoms): 82 s on 16 vCPUs (Intel Xeon).", "LAK Fermi sheets at 295 K, with their orbits in a magnetic field, in our DFT code (8 atoms): 317 s on 16 vCPUs (Intel Xeon).", "LAK Fermi sheets at 0 K, with their orbits in a magnetic field, in our DFT code (8 atoms): 202 s on 16 vCPUs (Intel Xeon).", "HSE06 Fermi sheets at 295 K, with their orbits in a magnetic field, in our DFT code (8 atoms): 261 s on 16 vCPUs (AMD EPYC).", "HSE06 Fermi sheets at 0 K, with their orbits in a magnetic field, in our DFT code (8 atoms): 148 s on 16 vCPUs (AMD EPYC).", "r²SCAN with spin–orbit coupling Fermi sheets at 295 K, with their orbits in a magnetic field, in our DFT code (8 atoms): 1,211 s on 16 vCPUs (Intel Xeon).", "r²SCAN with spin–orbit coupling Fermi sheets at 0 K, with their orbits in a magnetic field, in our DFT code (8 atoms): 413 s on 16 vCPUs (Intel Xeon)."]}